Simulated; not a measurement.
{"fragment": "NiCp(NO)", "formula": "NiC5H5NO", "covered_by": "H*, 8 in the cell, or 7.6 a nm²", "abbreviations": {"Cp": "cyclopentadienyl, C5H5"}, "face": "δ-Ni₂Si(100)", "about": "Part of a network of reactions for the thermal atomic layer deposition of Ni2Si on itself. The slab was cut from the crystal at rev-vdW-DF2's lattice (a = 5.016, b = 3.715, c = 7.040 Å), and is 6.9 Å thick, with its lowest 44% of atoms held and Ni outermost. In rev-vdW-DF2 it had the lowest surface energy, by only 1 to 3%, of 57 endings of 9 low-index faces that aren't polar, each in its smallest cell, at chemical potentials midway between those of the film's equilibria with its two neighbouring solids. In rev-vdW-DF2's tests of this slab with Cl, CO and an adatom, a finer k-mesh than the energies' moved an energy of adsorption by up to 0.007 eV (0.5%), a wider cell (where the site was the same) by 0.009 eV (0.7%), and more held layers by 0.07 eV (5.0%), where the percentages are of those energies' mean size. The film is taken to be this form of the crystal, though it may grow in another, or be amorphous.", "method": "Plane-wave PAW DFT in our DFT code. rev-vdW-DF2 made the structures and vibrations, from starts that learned potentials proposed, and r²SCAN+rVV10, optB88-vdW and RPBE are single points on those structures. optB88-vdW is close kin to rev-vdW-DF2, so their agreement shows little. RPBE has no dispersion, so it binds large fragments too weakly, to the slab and to each other. A star marks what is adsorbed. Energies are electronic, with no zero-point energy unless they say so. PET-MAD ran with D3 dispersion. The slab is Ni48Si24, with its lowest 32 atoms held, in a cell of 1.05 nm² by 25 Å, with a dipole correction. Its k-mesh is 2×2 shifted for structures and 3×3 for energies, which are extrapolated from a Gaussian smearing of 0.2 eV. Each energy had a search for lower electronic states. rev-vdW-DF2's also tested for a magnet, and the other methods have spin only where it found one. In a bond or a structure the slab's atoms are marked (s) and the layer's (l), and z is from the slab's highest atom under the layer alone. Atoms count as bonded within 1.22 times the sum of their covalent radii plus 0.1 Å, and hollows of different stacking aren't told apart. Wavenumbers are with the slab held still, so by the reduced mass the stretch of a bond to one of its atoms is too low, by up to about half where that atom is much the lighter. The layer is held still too, so the stretch of a heavy atom's bond to one of its light atoms can be several times too low. The layer's copies are spectators, and whatever the equation names is added to them. Every structure has that same count, which stay whole on the slab but are arranged anew, and its energy is taken against the layer alone, as its own search arranged it, which needn't be the lowest way. What is added can squeeze the spectators into the rest of a small cell, which can cost more than on a wide face at this coverage. Only a metal atom that is added, bare or in a complex, may bond to spectators, and not if one of its ligands is their like. Any other bond to one counts as another species, and so as another step. Whether such a layer would form, or last at a process's temperature, isn't tested here.", "the_layer_alone_in_rev-vdW-DF2": {"copies_by_their_bonds": {"H to 2 Ni": 4, "H to 1 Ni and 1 Si": 4}}, "known_errors": ["Against 9 binding energies of H, O and small molecules on Ru, Rh and Ir, derived from measurements, the mean absolute error was 0.33 eV (29% of the mean size) in rev-vdW-DF2, 0.49 (43%) in r²SCAN+rVV10, 0.33 (29%) in optB88-vdW and 0.29 (25%) in RPBE. In rev-vdW-DF2, all of them were too strong. RPBE's error is mostly that of NH₃ and two alkanes, which it binds too weakly or not at all. In rev-vdW-DF2, 7 differences between them of over 0.2 eV (0.61 on average) were 25% off, and 100% had the right sign. So rev-vdW-DF2 missed our pass mark (0.2 eV and 25%, with differences under 50% off and 85% right in sign). Trends between faces are barely tested. No measured case had a halogen, a precursor or a large ligand, or was on Mo or a compound.", "In all 26 whole reactions that were checked against tabulated enthalpies (of metal halides, carbonyls and RuO₄), all four methods put the way from the gaseous precursor to the film too far uphill, by a mean 1.6 to 1.9 eV a molecule (47% to 57% of the mean size). Their spread doesn't show this error, and how it's shared among the steps is unknown.", "That check is of clean faces. Among spectators only two values were checked, water's binding among O on Ru and CO's barrier to burning among O on Rh (with 0.44 of a layer, against the measured 0.5), and the mean absolute error was 0.18 eV (20% of the mean size) in rev-vdW-DF2, 0.33 (37%) in r²SCAN+rVV10, 0.18 (21%) in optB88-vdW and 0.27 (30%) in RPBE. These are too few for a pass.", "A lower arrangement may exist. A fragment that is no step's reactant has seldom had such a start.", "Of 161 random states and tops on covered faces, a search twice as long from another seed found one lower by over 0.1 eV for 29 (18%), by 1.12 eV at most, and only a higher one for 25. It found one for 1 of the 2 that had none.", "In 14 random cases with no spin in the narrower cells, VASP's r²SCAN+rVV10 gave the saddles' heights over their two ends within 0.008 eV of this program's on average (1.0% of their mean size), and 0.04 eV at worst."], "search": "The learned potential PET-MAD relaxed 56 starts, and then 32 changes to the lowest. The starts brought the free molecule down onto the layer or into a hole in it, or took its poses from the clean face, so a lower form may lie behind a barrier. Another learned potential relaxed the lowest again. DFT relaxed 6 of the proposed structures. The given state is from one that was taken from the path of a step.", "reaction": "NiCp(NO)(g) → NiCp(NO)*", "its_energy_eV": {"covered": {"rev-vdW-DF2": -2.35, "r²SCAN+rVV10": -2.69, "optB88-vdW": -2.41, "RPBE": -0.82, "range": "1.87 eV, 90% of their mean size (0.34 eV without RPBE)", "signs": "agree"}, "clean": {"rev-vdW-DF2": -2.93, "r²SCAN+rVV10": -3.27, "optB88-vdW": -2.87, "RPBE": -1.34}}, "rise_from_the_clean_face_eV": {"rev-vdW-DF2": 0.58, "r²SCAN+rVV10": 0.58, "optB88-vdW": 0.46, "RPBE": 0.52, "range": "0.12 eV, 22% of their mean size (0.12 eV without RPBE)", "signs": "agree"}, "entrance": "PET-MAD pressed the molecule through the layer onto the slab and lifted it off in several ways, and DFT relaxed only the highest point of the lowest one or two, with the height of its centre held and springs that keep its bonds from stretching far, which can raise it. A point whose layer then moved by over 0.8 Å is passed over, so the easiest way in may be lower. It lay 2.5 Å from the slab, and at -0.73 eV against the free molecule in rev-vdW-DF2. So no clear barrier over the gas was seen, but the potential may hide one further in. In rev-vdW-DF2 it takes 0.5 eV/Å to hold it there, so it's on a steep slope, and the top lies elsewhere. The layer moved by up to 0.3 Å in that relaxation, so a point further in may lie higher.", "in_rev-vdW-DF2": {"bonded": "Ni to 3 Ni and 1 Si; C to 1 Ni (×2); N to 1 Ni; Ni to a spectator's H", "bonded_on_the_clean_face": "Ni to 3 Ni and 2 Si; C to 1 Ni (×4); N to 1 Ni", "bonds_to_the_slab_Å": {"Ni1–Si(s)": [2.31], "Ni1–Ni(s)": [2.41, 2.6, 2.77], "C8–Ni(s)": [2.1], "C10–Ni(s)": [2.11], "N12–Ni(s)": [1.77]}, "own_bonds_Å": {"Ni1–C4": 2.06, "C2–C4": 1.43, "Ni1–C6": 2.1, "C4–C6": 1.43, "C6–C8": 1.46, "C2–C10": 1.42, "C8–C10": 1.47, "Ni1–N12": 1.84, "N12–O13": 1.19}, "bader_charge_e": -0.25, "bader_charges_e": {"Ni1": 0.38, "C2": -0.06, "C4": -0.12, "C6": -0.11, "C8": -0.13, "C10": -0.13, "N12": -0.02, "O13": -0.39}, "work_function_eV": {"the_layer_alone": 5.42, "with_it": 4.68}, "wavenumbers_cm-1": "55 86 102 108 147 167 173 222 231 316 328 372 427 522 589 592 744 750 764 798 801 850 880 948 966 1030 1042 1059 1228 1274 1321 1369 1391 1613 3049 3087 3107 3117 3128", "to_the_nearest_spectators_Å": ["Ni1–H(l) 1.68", "H3–H(l) 2.25", "H11–H(l) 2.45"], "structure_Å": "Ni1 0.00 0.00 1.30; C2 -0.09 2.51 2.39; H3 0.75 3.20 2.43; C4 -0.09 1.20 2.97; H5 0.69 0.81 3.63; C6 -1.38 0.63 2.75; H7 -1.78 -0.26 3.25; C8 -2.21 1.59 2.03; H9 -3.28 1.70 2.26; C10 -1.36 2.78 1.83; H11 -1.76 3.78 1.70; N12 0.02 -1.77 1.80; O13 -0.05 -2.29 2.87; Si(s) -0.35 0.24 -0.97; Ni(s) 1.88 -0.10 -0.49; Ni(s) 0.11 -2.06 0.06; Ni(s) -2.47 0.61 0.19; Ni(s) -0.77 2.42 -0.16; H(l) 1.64 0.29 1.02; H(l) 1.40 4.75 0.92; H(l) -2.70 5.82 0.71"}, "doubts": ["Some of these results are doubtful; see the notes after them."], "notes_on_the_results": {"doubts": ["NiCp(NO)* on the clean face has a ring that lies on the slab, and holds its Ni by only one carbon, so it's well on the way to splitting."]}, "run_times": ["a search for a fragment's layers with the learned potential PET-MAD (97 atoms): 1,831 s on 16 vCPUs (AMD EPYC).", "anneals by molecular dynamics, and relaxations with a learned potential, and not DFT (80 atoms): 147 s on one shared H100.", "relaxations with a learned potential, and not DFT, 2 runs (80 to 93 atoms): 1 s each on one shared H100.", "rev-vdW-DF2 relaxation of a slab in our DFT code, 11 runs (80 to 93 atoms): 53 to 710 s each on 16 vCPUs (AMD EPYC, Intel Xeon).", "rev-vdW-DF2 single point on a slab in our DFT code, with a search for lower electronic states, 7 runs (80 to 93 atoms): 33 to 543 s each on 16 vCPUs (AMD EPYC, Intel Xeon).", "a search for a fragment's poses with the learned potential PET-MAD (85 atoms): 647 s on 16 vCPUs (AMD EPYC).", "a search for a fragment's poses among spectators with the learned potential PET-MAD (93 atoms): 1,185 s on 16 vCPUs (Intel Xeon).", "r²SCAN+rVV10 single point on a slab in our DFT code, with a search for lower electronic states, 4 runs (80 to 93 atoms): 155 to 431 s each on 16 vCPUs (AMD EPYC, Intel Xeon).", "optB88-vdW single point on a slab in our DFT code, with a search for lower electronic states, 4 runs (80 to 93 atoms): 47 to 83 s each on 16 vCPUs (AMD EPYC, Intel Xeon).", "RPBE single point on a slab in our DFT code, with a search for lower electronic states, 4 runs (80 to 93 atoms): 37 to 61 s each on 16 vCPUs (AMD EPYC, Intel Xeon).", "rev-vdW-DF2 force constants of an adsorbate by finite differences in our DFT code, 3 runs (93 atoms): 512 to 649 s each on 16 vCPUs (AMD EPYC, Intel Xeon).", "rev-vdW-DF2 relaxation with a molecule's height held in our DFT code, with the learned potential PET-MAD choosing the steps, 2 runs (93 atoms): 257 to 641 s each on 16 vCPUs (Intel Xeon)."]}